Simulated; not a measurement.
{"formula": "LiGaSi2O6", "space_group": "C2/c", "property": "point defect", "of": {"defect": "Li on Ga's site"}, "method": {"name": "HSE06 supercell at one k-point, with the atoms held where r²SCAN left them after a search in PBEsol, and corrected for its size", "program": "VASP 6.6.1, with our DFT code for the band gap and the permittivities, and pydefect 0.10.1 for the correction"}, "notes": ["Charges from +2 to −2 were calculated, in a supercell of 80 atoms whose images lie 9.6 Å apart. There, at one mean-value k-point, away from Γ, VASP relaxed 19 defect structures with PBEsol, and then, with r²SCAN, the best at each charge that the defect held. A relaxation stops, often at its first step in the second functional, once it is predicted to gain under 4 meV more in the first or 8 meV in the second, and that gain is counted. One that runs out of steps may have up to 50 meV left. The size correction (after Kumagai and Oba) uses a static permittivity of 7.3 to 9.6 by axis.", "Each charge's spin was chosen at a k-point that splits degenerate levels, and in PBEsol unless another came close there, so a higher one may be the true one. Only the nearest neighbours are listed, so longer bonds may be left out.", "The remaining notes are on the crystal's structure and ground state.", "The gap in r²SCAN is typically 20 to 30% too narrow, by our tests."], "caution": "Some of these results are doubtful; see the notes after them.", "structure": {"cell": {"a": 9.563, "b": 8.594, "c": 5.274, "beta": 110.34}, "sites": [["Li", "4e", 0, 0.243, 0.25], ["Ga", "4e", 0, 0.5987, 0.25], ["Si", "8f", 0.2026, 0.0912, 0.7383], ["O", "8f", 0.114, 0.4159, 0.1444], ["O", "8f", 0.133, 0.2616, 0.6707], ["O", "8f", 0.1432, -0.0034, 0.4537]], "relaxed_in": "r²SCAN", "starting_structure": "a measured one from the Crystallography Open Database"}, "values": {"host_band_gap_eV": 6.51, "stable_charges": [1, 0, -1, -2], "transition_levels": [{"charges": "+1/0", "above_valence_band_eV": 0.36, "below_conduction_band_eV": 6.16}, {"charges": "0/-1", "above_valence_band_eV": 0.8, "below_conduction_band_eV": 5.72}, {"charges": "-1/-2", "above_valence_band_eV": 1.82, "below_conduction_band_eV": 4.7}]}, "ground_state": {"method": "r²SCAN", "program": "our DFT code", "energy_above_hull_meV_per_atom": 13, "magnetic_order": "none"}, "notes_on_the_results": {"notes": ["The perfect crystal gains by a distortion that a defect or a carrier set off in another calculation, so it is probably unstable at 0 K, and these numbers are for the undistorted form.", "VASP then ran HSE06 on four of the defect's structures and on the perfect cell, with the atoms held. Those are the states that were stable in r²SCAN or might become so, and the hybrid hasn't tested any other charge. The valence-band top is the perfect cell's highest level, moved by r²SCAN's step from its k-point to the true top, and the gap of 6.5 eV is HSE06's by our DFT code.", "As the Fermi level rises through the gap, the defect's charge goes from +1 to 0, then −1, then −2. (+1/0) lies 0.36 eV above the valence-band top and 6.16 eV below the conduction-band bottom. (0/−1) lies 0.80 eV above the valence-band top and 5.72 eV below the conduction-band bottom. (−1/−2) lies 1.82 eV above the valence-band top and 4.70 eV below the conduction-band bottom.", "Counting from the valence-band top, the study from r²SCAN's energies, in the same gap, has (+1/−1) at 0.47 eV; (−1/−2) at 2.04 eV.", "At a charge of −2, it has 6 O at 1.95 to 2.31 Å, where Ga had 6 O at 1.90 to 2.09 Å. At a charge of −1, with one unpaired electron and 90% of the atoms' spin on two O, it has 6 O at 1.97 to 2.12 Å, where Ga had 6 O at 1.90 to 2.09 Å. At a charge of 0, with two unpaired electrons and 64% of the atoms' spin on two O, it has 6 O at 1.94 to 2.13 Å, where Ga had 6 O at 1.90 to 2.09 Å. At a charge of +1, with one unpaired electron and 75% of the atoms' spin on one O, it has 4 O at 1.87 to 2.00 Å, where Ga had 6 O at 1.90 to 2.09 Å (of which 2 O are now 2.34 to 2.45 Å away), and lies 0.5 Å off the site, and 2 O atoms have moved 0.9 Å off their sites, and two O have formed a bond of 1.51 Å.", "At a charge of 0, HSE06 leaves a force of 1.7 eV/Å, net of any in the perfect cell, on an atom, so that state might gain up to some tenths of an eV by relaxing.", "In the study in r²SCAN, the last hole at a charge of +1 is bound hardly more deeply, if at all, than one that traps itself in the perfect crystal, which gains 1.00 eV with its self-interaction avoided. So it may belong or pass to the host, and that charge may not be stable. HSE06 often makes so wide a gap too narrow, by a few tenths of an eV or, in the widest, by over 2 eV, so levels may lie further from one edge or both than is given, and one just inside the true gap may be missed.", "Another form of this crystal is 1 meV per atom lower, so this one may be unstable to a distortion that this supercell can't hold."], "on_the_method": {"known_error": "This sort of defect wasn't checked systematically, but donors' levels deeper than 0.1 eV were 0.3 eV from measured ones on average, and anion vacancies' 0.5 eV."}}, "run_times": {"this_property": ["Our DFT code, r²SCAN single point (20 atoms, 48 k-points): 9 s on 4 vCPUs (AMD EPYC).", "Our DFT code, HSE06 single point with band energies (20 atoms, 30 k-points, bands at 1 k-point): 46 s on 16 vCPUs (AMD EPYC).", "Our DFT code, r²SCAN single point with band energies (20 atoms, 96 k-points, bands at 4 k-points): 13 s on 4 vCPUs (AMD EPYC).", "Our DFT code, r²SCAN DFPT Γ-point phonons, permittivity and Born charges with their ground state (20 atoms, 48 k-points, further k-points of its own for the field's response): 27 s on 16 vCPUs (AMD EPYC).", "pydefect, finite-size charge corrections, 21 runs: 2 to 3 s each on 4 vCPUs (AMD EPYC), summing to 45 s.", "Its runs, timed or not, include those on the perfect crystal, and the semilocal search for the defect's structures."]}}